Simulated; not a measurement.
{"formula": "KBaHgBi", "space_group": "F-43m", "property": "refractive index and optical absorption", "method": {"name": "r²SCAN+rVV10 by independent particles, moved to HSE06's gap, without excitons, local fields, phonons or spin–orbit coupling", "program": "dft", "known_error": "In our test on PbTe, whose gap spin–orbit coupling nearly closes, this method falsely made it a solar cell of 28% efficiency."}, "notes": ["If p, d or f levels of Hg and Bi form a band edge, spin–orbit coupling mixes them, which can brighten a weak or forbidden transition, though not one that parity forbids.", "The onsets share the error of HSE06's gap. In our tests on 56 compounds of Tl, Pb or Bi, HSE06 without spin–orbit coupling missed the measured gap by 0.5 eV on average, and was usually too wide.", "The remaining notes are on the crystal's structure and ground state.", "The ground state's two gaps alone don't show whether spin–orbit coupling has inverted the bands.", "Without spin–orbit coupling, the gap in r²SCAN+rVV10 of a compound of Pb, Bi or Po can be far wider than the real one, as it is in PbTe and Bi₂Te₃.", "With spin–orbit coupling a gap in r²SCAN+rVV10 is usually too narrow, unless the bands are inverted, so it needn't be nearer the real one than the gap without."], "caution": "Some of these results are doubtful; see the notes after them.", "values": {"refractive_index_at_long_wavelengths": 4.02, "electronic_permittivity": 16.2, "refractive_index_at_589_nm": 3.75, "abbe_number": null, "onset_of_direct_absorption_at_1_per_μm_eV": 1.34, "onset_above_band_gap_eV": 0.29, "onset_of_direct_absorption_at_10_per_μm_eV": 1.34, "direct_absorption_at_589_nm_per_μm": 90, "efficiency_of_an_ideal_solar_cell_0.5_μm_thick_by_direct_absorption_percent": 24.1}, "structure": {"cell": {"a": 8.329}, "sites": [["K", "4a", 0, 0, 0], ["Ba", "4b", 0.5, 0.5, 0.5], ["Hg", "4c", 0.25, 0.25, 0.25], ["Bi", "4d", 0.75, 0.75, 0.75]], "relaxed_in": "r²SCAN+rVV10", "starting_structure": "a calculated one from the Open Quantum Materials Database"}, "ground_state": {"method": "r²SCAN+rVV10", "program": "dft", "energy_above_hull_meV_per_atom": 0, "magnetic_order": "none"}, "notes_on_the_results": {"notes": ["Spin–orbit coupling takes much of HSE06's least direct gap, so this spectrum, which lacks it, may be far from the real one.", "Every transition is moved up by 0.07 eV, which makes the least direct gap 1.34 eV, as in HSE06. The band gap in HSE06 is 1.05 eV, and without phonons nothing is absorbed between the two.", "The transition across r²SCAN+rVV10's least direct gap, at L, is weak: its Kane energy 2|p|²/m is 0.03 eV, as a mean over polarisations. The first transition at that point whose mean Kane energy is 1 eV or more lies 0.18 eV higher. But absorption is strong just above that gap, so the transition across the least direct gap doesn't describe the edge.", "Up to 8 eV, the mean ε₂, smoothed by 0.1 eV, has peaks of 32 at 1.5 eV, 30 at 2.1 eV, 5.9 at 6.1 eV and 2.0 at 7.8 eV.", "Light of 589 nm lies above the direct gap, so the index there is the real part of a complex one, which we haven't tested and which can change fast with the wavelength. The index doesn't rise from 656 nm to 486, where it is 4.60 and 2.39, so it has no Abbe number.", "Sunlight (AM1.5G) offers 45.8 mA/cm² above the band gap of 1.05 eV, of which a film 500 nm thick on a mirror, with no reflection at its front, absorbs 35.0 by direct transitions. With only the radiative loss of a perfect absorber with that gap, a film's efficiency would be 24.1%.", "Spin–orbit coupling, which is left out, narrows the least direct gap by 0.58 eV, and may move the onsets by as much. A solar cell's efficiency could be far from this one.", "Spin–orbit coupling may invert these bands, which would make this spectrum's edge false."]}, "run_times": {"this_property": ["HSE06 single point with band energies (4 atoms, 5×5×5 k-mesh, bands at 6 k-points): 20 s on 16 vCPUs (Intel Xeon).", "r²SCAN+rVV10 single point with independent-particle optics (4 atoms, 5×5×5 k-mesh, 58 bands, k·p interpolation between the k-points): 13 s on 4 vCPUs (Intel Xeon).", "r²SCAN+rVV10 single point with independent-particle optics (4 atoms, 5×5×5 k-mesh, 1 k-point for the optics, 13 empty bands): 9 s on 4 vCPUs (Intel Xeon).", "Together these used 6.8 vCPU-minutes."]}}